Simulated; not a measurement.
{"formula": "BaAl(BO3)F2", "space_group": "P-62c", "property": "large polarons", "method": {"name": "r²SCAN, by Fröhlich's model and Feynman's solution of it, from the band masses, the Born charges and the vibrations at Γ", "program": "dft", "known_error": "In our tests on six simple semiconductors and halides, the electrons' coupling lay within 20% of the value that follows from measurements in five (listed by Devreese, arXiv:cond-mat/0004497) and was half of it in CuCl (whose measured phonon we took from memory), and holes, edges of d or f bands and compounds of Pb, Bi or Po weren't tested."}, "notes": ["Masses are in electron masses, at the polar phonons' energy from each band edge, and α is the Fröhlich coupling. The model leaves out short-range forces, which can trap a carrier whatever its α.", "The remaining notes are on the crystal's structure and ground state.", "The gap in r²SCAN is typically 20 to 30% too narrow, by our tests."], "values": {"electron_frohlich_coupling": 3.17, "electron_polaron_binding_meV": 164, "electron_polaron_mass_m_e": 0.9, "hole_frohlich_coupling": 13.0, "hole_polaron_binding_meV": null, "hole_polaron_mass_m_e": null, "mean_longitudinal_polar_phonon_meV": 49}, "structure": {"cell": {"a": 4.887, "c": 9.372}, "sites": [["Ba", "2a", 0, 0, 0], ["Al", "2c", "1/3", "2/3", 0.25], ["B", "2d", "2/3", "1/3", 0.25], ["O", "6h", 0.3829, 0.0555, 0.25], ["F", "4f", "1/3", "2/3", 0.0538]], "relaxed_in": "r²SCAN", "starting_structure": "a measured one from the Crystallography Open Database"}, "ground_state": {"method": "r²SCAN", "program": "dft", "energy_above_hull_meV_per_atom": 0, "magnetic_order": "none"}, "notes_on_the_results": {"notes": ["ε∞ is 2.67 and ε₀ is 8.91, and 1/ε∞ − 1/ε₀, as a mean over directions, is 0.262. The longitudinal polar modes that screen most lie between 21 and 168 meV. One mean stands for them only roughly.", "Electrons, at Γ: the conductivity mass is 0.46, and α uses ⟨√m⟩² = 0.46. Summed over the polar modes, α is 3.17, and with a mean phonon of 49 meV the length √(ħ/2mω) is 13.0 Å. The polaron is bound by 164 meV, and its mass is 0.90.", "Holes, at H: the conductivity mass is 6.6, and α uses ⟨√m⟩² = 7.5, over 2 bands. Summed over the polar modes, α is 12.98, and with a mean phonon of 49 meV the length √(ħ/2mω) is 3.2 Å. The polaron is bound by 1010 meV, and its mass is 15000. With the band's anisotropy, the coupling is taken to add to the polaron's mass as α = 18.93 would in a round band. The bands' mixing, which is left out, would make the polaron heavier. By direction and band, the masses run from about 3.4 to 260 or more, so one mass stands for them only roughly. The polaron's binding and mass count as no value, since so strongly coupled a carrier may well trap itself and hop, which a large polaron's model doesn't describe. Another valley, 0.14 eV further from the gap, is left out.", "The remaining notes are on the crystal's structure and ground state.", "The crystal's relaxation began in space group P-6 with 16 atoms in the primitive cell, and ended within 0.03 Å of the higher symmetry of space group P-62c."]}, "run_times": {"this_property": ["r²SCAN DFPT Γ-point phonons, permittivity and Born charges with their ground state (16 atoms, 75 k-points): 59 s on 16 vCPUs (AMD EPYC).", "r²SCAN single point with band energies, 5 runs (16 atoms, 75 k-points): from 4 s (bands at 1 k-point) to 21 s (bands at 38 k-points) on 4 vCPUs (AMD EPYC), summing to 66 s.", "Together these used 20 vCPU-minutes."]}}